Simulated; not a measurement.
{"formula": "SrNb6O16", "space_group": "Amm2", "property": "quasiparticle band gap", "method": {"name": "G₀W₀ from r²SCAN, without phonons or spin–orbit coupling, but for the values that name the coupling", "program": "dft", "known_error": "In our tests on 47 oxides of early transition metals, G₀W₀ from r²SCAN was nearly always too wide: by 0.3 eV on average against ten band gaps, and by 1.2 against 37 edges of absorption. With Ti, V or Cr that is probably partly because our basis is incomplete."}, "notes": ["For the gap with spin–orbit coupling, each band edge is moved as the coupling moves it in r²SCAN.", "Excitons absorb light below this gap: by some tens of meV in a covalent semiconductor, by up to several tenths of an eV in an oxide, and by 1 to 4 eV where molecular ions or separate groups, such as NO₂⁻ or VO₄³⁻, hold them.", "The DFT code gives the quasiparticle levels, and our own scripts extrapolate them in plane waves and k-points and interpolate them onto a denser mesh of k-points.", "Coordinates of k are in the reciprocal axes of the conventional cell."], "values": {"band_gap_eV": 3.17, "gap_type": "indirect", "valence_top_at": "zone-boundary point k = (0.5, 0, 1)", "conduction_bottom_at": "zone-boundary point k = (0, 0, 1)", "least_direct_gap_eV": 3.81, "least_direct_gap_at": "zone-boundary point k = (0, 0, 1)", "numerical_error_eV": 0.07, "quasiparticle_weight_at_valence_top": 0.73, "quasiparticle_weight_at_conduction_bottom": 0.78, "gap_between_the_same_states_in_r²SCAN_eV": 2.2, "gap_between_the_same_states_with_bare_exchange_eV": 12.6, "band_gap_with_spin_orbit_eV": 3.16, "least_direct_gap_with_spin_orbit_eV": 3.81}, "structure": {"cell": {"a": 3.862, "b": 10.36, "c": 14.839}, "sites": [["Sr", "2a", 0, 0, -0.0004], ["Nb", "2b", 0.5, 0, 0.1915], ["Nb", "2b", 0.5, 0, 0.4052], ["Nb", "4e", 0.5, 0.1817, 0.8369], ["Nb", "4e", 0.5, 0.1869, 0.5837], ["O", "2a", 0, 0, 0.1748], ["O", "2a", 0, 0, 0.396], ["O", "2b", 0.5, 0, 0.5417], ["O", "2b", 0.5, 0, 0.8864], ["O", "4d", 0, 0.1716, 0.8601], ["O", "4d", 0, 0.1861, 0.5863], ["O", "4e", 0.5, 0.1242, 0.288], ["O", "4e", 0.5, 0.1277, 0.0845], ["O", "4e", 0.5, 0.1483, 0.7145], ["O", "4e", 0.5, 0.1926, 0.4452]], "relaxed_in": "r²SCAN", "starting_structure": "a calculated one from the Materials Project"}, "ground_state": {"method": "r²SCAN", "program": "dft", "energy_above_hull_meV_per_atom": 19, "band_gap_eV": 2.19, "magnetic_order": "none"}, "notes_on_the_results": {"notes": ["On 24 k-points, with the screening and the empty bands cut off at 100 eV, G₀W₀'s gap is an unconverged 2.92 eV. Extrapolating the mesh, from 12 and 24 points, changes that by 0.00 eV. Extrapolating the basis, by runs with harder PAW files and cutoffs of up to 260 eV on a coarser mesh, and by a remainder that is fitted to higher cutoffs in small cells, changes it by +0.25 eV. The numerical error is about ±0.07 eV, mostly from the basis.", "Spin–orbit coupling changes r²SCAN's gap by under 0.02 eV."]}, "run_times": {"this_property": ["G₀W₀@r²SCAN quasiparticle energies with their ground state, 4 runs (23 atoms): from 17 s (2 k-points, 766 bands, 100 eV screening cutoff) to 2.1 min (12 k-points, 766 bands, 100 eV screening cutoff) on 4 vCPUs (AMD EPYC), summing to 4.1 min.", "G₀W₀@r²SCAN quasiparticle energies with their ground state, 2 runs (23 atoms): 71 s (2 k-points, 2,918 bands, 260 eV screening cutoff) and 1.9 min (24 k-points, 766 bands, 100 eV screening cutoff) on 16 vCPUs (AMD EPYC).", "r²SCAN single point with band energies (23 atoms, 40 k-points, bands at 10 k-points): 19 s on 4 vCPUs (AMD EPYC).", "r²SCAN+SOC single point with band energies (23 atoms, 40 k-points, with a search for the band edges over many further k-points): 41 s on 16 vCPUs (AMD EPYC).", "Together these used 78 vCPU-minutes."]}}